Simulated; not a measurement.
{"formula": "Rh2NbGa", "space_group": "I4/mmm", "property": "Bader charges", "method": {"name": "r²SCAN, with Bader's analysis of the density", "program": "our DFT code", "known_error": "In our tests on over 100 crystals, our DFT code's and VASP's mean charges of an element differed by 0.01 e in the median, and by about 0.3 e at most, in perchlorates, where our DFT code's match a calculation with all the electrons."}, "notes": ["A Bader charge is not an oxidation state: in a salt it's usually smaller, and in an alloy it also counts how the atoms share the space.", "Our own script averages the atoms' charges, and gives any maximum of the density on a bond between two like atoms of a non-metal or metalloid to those atoms.", "Electrons between the atoms, as in an electride, count as an atom's unless the density has a maximum there."], "structure": {"cell": {"a": 4.003, "c": 7.343}, "sites": [["Rh", "4d", 0, 0.5, 0.25], ["Nb", "2a", 0, 0, 0], ["Ga", "2b", 0, 0, 0.5]], "relaxed_in": "r²SCAN", "starting_structure": "a calculated one from the Alexandria database"}, "values": {"mean_charges_e": {"Rh": -0.8, "Nb": 1.38, "Ga": 0.22}, "mean_basin_volumes_Å3": {"Rh": 16.8, "Nb": 12.6, "Ga": 12.6}}, "ground_state": {"method": "r²SCAN", "program": "our DFT code", "energy_above_hull_meV_per_atom": 0, "magnetic_order": "none"}, "run_times": {"this_property": ["Our DFT code, r²SCAN single point with Bader charges (4 atoms, 3,456 k-points): 14 s on 4 vCPUs (AMD EPYC)."]}}